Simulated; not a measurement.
{"formula": "AcCoTcO6", "space_group": "P312", "property": "electric field gradients and quadrupole couplings", "method": {"name": "r²SCAN+U (U = 2.3 eV on Co)", "program": "dft", "known_error": "In our tests on 74 crystals, none a known magnet or with a U, 83 quadrupole couplings lay typically 10% from the measured ones, but small ones can be far off, and in four salts with nearly degenerate d orbitals Fe's Mössbauer splittings were mostly 1.6 to 3 times too large."}, "notes": ["The gradients are for atoms at rest. Vzz is the tensor's principal value of largest size. A coupling is the size of eQVzz/h, for the isotope's tabulated quadrupole moment Q (Stone, IAEA, INDC(NDS)-0833, 2021).", "We haven't compared a gradient at Ac with measurement, so the known error doesn't cover it.", "The gradients are those of the magnetic state, whose order, uneven filling of the orbitals or slight distortion can give a site a gradient or an asymmetry that the structure's symmetry forbids. Where it makes a site's atoms differ, the largest is given. An NQR line leaves out the hyperfine field of that order, which would split it.", "The values leave out spin–orbit coupling.", "The remaining notes are on the crystal's structure and ground state.", "r²SCAN+U can choose the wrong magnetic order, or give one to a crystal that really has none."], "caution": "The crystal's structure or ground state is in some doubt; see the notes after the results.", "structure": {"cell": {"a": 5.083, "c": 5.288}, "sites": [["Co", "1a", 0, 0, 0], ["Ac", "1d", "1/3", "2/3", 0.5], ["Tc", "1e", "2/3", "1/3", 0], ["O", "6l", 0.3307, 0.0541, 0.7981]], "relaxed_in": "r²SCAN+U (U = 2.3 eV on Co)", "starting_structure": "a calculated one from the Alexandria database"}, "values": {"sites": {"Co": {"Vzz_1e21_V_per_m2": 1.74, "asymmetry": 0.17, "Vzz_axis": "along c", "isotope": "59Co", "quadrupole_coupling_size_MHz": 17.7, "highest_NQR_line_MHz": 3.78}, "Ac": {"Vzz_1e21_V_per_m2": -10.3, "asymmetry": 0.01}, "Tc": {"Vzz_1e21_V_per_m2": -13.6, "asymmetry": 0.04, "isotope": "99Tc", "quadrupole_coupling_size_MHz": 42.3, "highest_NQR_line_MHz": 7.06}, "O": {"Vzz_1e21_V_per_m2": -3.54, "asymmetry": 0.39, "isotope": "17O", "quadrupole_coupling_size_MHz": 2.19, "highest_NQR_line_MHz": 0.64}}}, "ground_state": {"method": "r²SCAN+U", "program": "dft", "energy_above_hull_meV_per_atom": 55, "magnetic_order": "antiferromagnetic"}, "notes_on_the_results": {"notes": ["By Löwdin's projections, Co's d orbitals hold 7.24 electrons, and dxy + dx²−y² − (dxz + dyz)/2 − dz² is +0.08, with z along the axis of Vzz. These counts move charge from anions to cations, so they compare only between sites with like neighbours, and to about 0.03 electron. A positive imbalance makes Vzz more positive, but uneven p orbitals, which aren't counted, often outweigh it.", "The remaining notes are on the crystal's structure and ground state.", "The crystal has moments on Tc, which has no U, and in our tests on such compounds the gap in r²SCAN+U was typically a third of HSE06's."]}, "run_times": {"this_property": ["r²SCAN+U single point with electric field gradients (18 atoms, 256 k-points, spin-polarised): 1.7 min on 16 vCPUs (Intel Xeon).", "r²SCAN+U single point (18 atoms, 256 k-points, spin-polarised): 2.6 min on 16 vCPUs (Intel Xeon).", "Together these used 69 vCPU-minutes."]}}